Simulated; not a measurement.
{"formula": "Sr3AgAu2", "space_group": "Cmmm", "property": "orbital make-up of the electronic states", "method": {"name": "r²SCAN, with Löwdin's projections of the states", "program": "our DFT code", "known_error": "In our tests on 61 crystals, our DFT code and VASP agreed within 0.05 eV on a centre and 1 point on a share nine times in ten, but another choice of orbitals often changes a share by 10 to 60% of itself, and typically moves a centre by 0.1 eV, or by 0.3 for an early metal's d and 0.7 for a metal's p."}, "notes": ["Our DFT code projects the states on free atoms' orbitals, made orthogonal by Löwdin's method, and our own script averages over energy, so counts and shares are approximate.", "A shell's centre is the mean energy of the middle 80% of its filled states, over all its element's atoms, and its marks are the means around their 10% and 90% points. Its count includes its share of the bonds, so a formally empty shell has one too.", "Energies are from the Fermi level, and states are counted down to −12 eV. A shell may have gaps between its marks, so its centre is a mean and needn't be a level. Weight in a distant band can pull a mark far out, and the centre too.", "Densities of states are of both spins, and are converged to about 5%, except beside narrow peaks and in dips. Those at the Fermi level are averaged over about 0.1 eV, so beside a steep edge they take in its tail.", "The rest of the states lies in shells that aren't named, such as most elements' outer s, or in no orbital, as between the atoms. Most metals' empty p shells aren't projected on, so their neighbours' counts and shares take in part of that weight.", "The empty d shell of Sr is projected on for the shares, and not for the counts.", "The d shell of Sr is wide enough to take in part of the neighbours' states, so its weight at the Fermi level can be too high.", "These states are calculated without spin–orbit coupling, which would split Au 5d."], "values": {"filled_shells": {"Ag 4d": {"electrons_per_atom": 9.9, "centre_eV": -5.02, "lower_mark_eV": -5.2, "upper_mark_eV": -4.6}, "Au 5d": {"electrons_per_atom": 9.9, "centre_eV": -4.59, "lower_mark_eV": -5.0, "upper_mark_eV": -4.2}}, "states_at_the_fermi_level_per_eV_per_atom": 0.73, "mean_states_per_eV_per_atom_in_ranges_from_the_fermi_level": {"−1.5 to 0 eV": 0.32, "−0.3 to 0 eV": 0.71, "0 to 0.3 eV": 0.74, "0 to 1.5 eV": 0.61}, "shares_at_the_fermi_level_percent": {"Sr 4d": 64, "Au 5d": 2, "Ag 4d": 1, "the rest": 33}, "states_at_the_fermi_level_per_eV_per_atom_of_its_element": {"Sr 4d": 0.94, "Ag 4d": 0.034, "Au 5d": 0.051}}, "structure": {"cell": {"a": 5.41, "b": 16.252, "c": 3.842}, "sites": [["Sr", "2a", 0, 0, 0], ["Sr", "4i", 0, 0.3291, 0], ["Ag", "2c", 0.5, 0, 0.5], ["Au", "4j", 0, 0.1621, 0.5]], "relaxed_in": "r²SCAN", "starting_structure": "a calculated one from the Alexandria database"}, "ground_state": {"method": "r²SCAN", "program": "our DFT code", "energy_above_hull_meV_per_atom": 61, "magnetic_order": "none"}, "notes_on_the_results": {"notes": ["Within 1.5 eV of the Fermi level the density of states, per eV and atom and averaged over about 0.1 eV, is highest (0.74) at +0.15 eV. Within 1.5 eV of the Fermi level it is lowest (0.11) at the lower end of that range."]}, "run_times": {"this_property": ["Our DFT code, r²SCAN single point with density of states, 2 runs (6 atoms, 441 k-points, 2,873-point k-mesh for the density of states): 21 to 24 s each on 16 vCPUs (AMD EPYC).", "Of these, the runs added for the analysis of the shells (methods run: r²SCAN) used 6.4 vCPU-minutes.", "Of these, the runs added for the analysis of the Fermi level (methods run: r²SCAN) used 5.6 vCPU-minutes.", "A calculation may also rest on runs that weren't added for it."]}}